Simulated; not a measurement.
{"formula": "Cs2NaCrF6", "space_group": "R-3m", "property": "band gap and magnetic moments under pressure", "method": {"name": "r²SCAN+U (U = 1 eV on Cr), from cells of slightly less and more volume with the shape and atoms relaxed, at 0 K", "program": "dft", "known_error": "In our tests of r²SCAN on nine mostly stiff crystals without moments, the gap's dE/d ln V was on average 1.0 eV from the measured one and its dE/dP 7 meV per GPa, though a soft crystal's error per GPa can be many times that, and those tests say nothing of a magnet's slopes."}, "notes": ["The remaining notes are on the crystal's structure and ground state.", "In our tests on five chlorides and bromides, the gap in r²SCAN with a U was up to 1.5 eV too narrow. We have tested no fluoride, whose gap may be several eV too narrow.", "r²SCAN+U can choose the wrong magnetic order, or give one to a crystal that really has none."], "caution": "The crystal's structure or ground state is in some doubt; see the notes after the results.", "structure": {"cell": {"a": 6.232, "c": 30.254}, "sites": [["Cs", "6c", 0, 0, 0.1279], ["Cs", "6c", 0, 0, 0.2822], ["Na", "6c", 0, 0, 0.4033], ["Cr", "3a", 0, 0, 0], ["Cr", "3b", 0, 0, 0.5], ["F", "18h", 0.142, 0.858, 0.4617], ["F", "18h", 0.1471, 0.8529, 0.0362]], "relaxed_in": "r²SCAN+U (U = 1 eV on Cr)", "starting_structure": "a measured one from the Crystallography Open Database"}, "values": {"gap_slope_with_pressure_meV_per_GPa": 47.7, "gap_slope_with_log_volume_eV": -1.88, "least_direct_gap_slope_with_log_volume_eV": -1.91, "log_moment_slope_with_log_volume": 0.02, "hydrostatic_bulk_modulus_GPa": 39.5}, "ground_state": {"method": "r²SCAN+U", "program": "dft", "energy_above_hull_meV_per_atom": 0, "band_gap_eV": 4.11, "magnetic_order": "ferromagnetic", "kind_of_order_is_decided_in_this_method": false}, "notes_on_the_results": {"notes": ["With 2% less and more volume (steps of 0.02 in ln V), and the shape and atoms relaxed, in the same magnetic order, the pressure changes by +0.83 and −0.75 GPa, which is a bulk modulus of 39.5 GPa. Each 1% of volume changes a by 0.34% and c by 0.32%.", "The r²SCAN+U gap changes by +38 meV when squeezed and by −37 meV when stretched, so dE/d ln V is −1.88 eV and dE/dP is 47.7 meV per GPa.", "The least direct gap changes by +39 meV when squeezed and by −38 meV when stretched, so its dE/d ln V is −1.91 eV and its dE/dP is 48.2 meV per GPa.", "The integral of the spin density's size, which is 0.31 μB per atom, changes by −0.04% when squeezed and by +0.04% when stretched, so d ln m/d ln V is 0.02. The net moment doesn't change.", "The remaining notes are on the crystal's structure and ground state.", "The magnetic order is undecided, since the lowest states are too close to rank with confidence."]}, "run_times": {"this_property": ["r²SCAN+U relaxation in a fixed cell, 5 runs (20 atoms, 108 k-points, spin-polarised): from 14 s (1 step) to 26 s (5 steps) on 16 vCPUs (AMD EPYC), summing to 1.8 min.", "r²SCAN+U single point with band energies, 3 runs (20 atoms, 108 k-points, spin-polarised): from 13 s to 19 s (both of those: bands at 21 k-points) on 16 vCPUs (AMD EPYC), summing to 46 s.", "Together these used 41 vCPU-minutes."]}}